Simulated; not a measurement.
{"formula": "Ba5In2Al3Sn", "space_group": "P-6m2", "property": "optical response and colour of a metal", "method": {"name": "r²SCAN", "program": "dft", "known_error": "In our tests on 21 metals, its reflectance near 633 nm missed the measured one by 4 percentage points in the median, but by 19 to 28 in copper, TiN and AuAl₂, and in an earlier test by 38 in VN."}, "notes": ["The spectrum is that of independent particles, without local fields or spin–orbit coupling. The free electrons' damping isn't calculated, but taken as 0.1 eV. The transitions between bands are smeared by 0.1 eV, and their lifetimes, which would smooth peaks and dips, are left out.", "A reflectance is a flat surface's at normal incidence, and the colour is that of its mirror reflection in daylight. They and ε are means over polarisations. The film is free-standing and has that mean ε, and the sunlight is AM1.5G. The sphere is far smaller than the wavelength, and a value for a range is a mean over photon energy. The dip is the lowest clear local minimum from 390 to 750 nm, and its place is only rough.", "The lowest plasmon is taken as the first energy at which ε₁ rises through zero with an ε₂ under 2, or under 5 if that zero is sharp. The strongest peak of energy loss can lie far higher. Over 8 eV ε₁ often grazes zero, so the plasmon can be many eV wide, and another zero could have counted. Its energy hasn't been tested against measurement."], "structure": {"cell": {"a": 6.16, "c": 11.341}, "sites": [["Ba", "1a", 0, 0, 0], ["Ba", "2h", "1/3", "2/3", 0.3281], ["Ba", "2i", "2/3", "1/3", 0.199], ["In", "2g", 0, 0, 0.3188], ["Al", "3k", 0.8158, 0.1842, 0.5], ["Sn", "1c", "1/3", "2/3", 0]], "relaxed_in": "r²SCAN", "starting_structure": "a calculated one, made by putting other elements into a structure from the Materials Project or the Crystallography Open Database and relaxing it with the learned potential PET-OMat"}, "values": {"unscreened_plasma_energy_of_free_electrons_eV": 2.22, "least_unscreened_plasma_energy_over_polarisations_eV": 1.98, "polarisation_of_plasmon_and_onset": "across c", "lowest_plasmon_eV": 9.91, "interband_onset_eV": null, "reflectance_percent": {"450 nm": 48, "550 nm": 47, "633 nm": 50, "650 nm": 50}, "permittivity_at_633_nm": {"ε1": 2.2, "ε2": 18}, "dip_in_reflectance": {"wavelength_nm": 520, "reflectance_percent": 44}, "interband_ε2": {"0.5 eV": 13, "0.75 eV": 17, "1 eV": 25, "1.25 eV": 24, "1.5 eV": 20, "2 eV": 17, "3 eV": 16, "5 eV": 4.1}, "colour_CIELAB": {"L*": 74, "a*": 4, "b*": -1, "C*": 4}, "sunlight_absorbed_by_an_opaque_piece_percent": 50, "daylight_through_a_10_nm_film_percent": 29, "width_of_hyperbolic_range_eV": 0.0, "absorption_of_a_small_sphere_in_water_um2_per_um3": {"400 to 700 nm": 15, "700 to 1350 nm": 4.9}, "mean_interband_ε2_from_800_to_2500_nm": 21}, "ground_state": {"method": "r²SCAN", "program": "dft", "energy_above_hull_meV_per_atom": 0, "magnetic_order": "none"}, "notes_on_the_results": {"notes": ["The free electrons' plasma energy is 2.22 eV (2.3 across c and 2.0 along c). The plasmon is given for light polarised across c, where the crystal conducts best. That polarisation's ε₁ first rises through zero at 0.41 eV, but with an ε₂ of 25 that is too damped to count as a plasmon. The lowest zero that is sharp, or has little loss, is the plasmon at 9.91 eV.", "Up to 8 eV, the mean ε₂ of the transitions between bands has local peaks of 26 at 1.1 eV and 17 at 2.9 eV. For light polarised across c, the ε₂ of the transitions between bands is already over 1 at 0.3 eV, the lowest energy that is looked at, so no onset is given. A clear window, in which it stays under 1 just above the plasmon, is looked for only where the plasmon lies under 5 eV.", "At 633 nm, depending on the polarisation, it reflects 52% across c and 45% along c, a contrast of 7 points.", "The absorption of a small sphere of it in water has no strong, clear peak between 0.5 and 5 eV, but rises to 127 μm² per μm³ by 5 eV. The sphere's plasmon needs ε₁ near −3.5 and a small ε₂."]}, "run_times": {"this_property": ["r²SCAN single point with independent-particle optics (11 atoms, 196 k-points, 124 empty bands, k·p interpolation between the k-points): 57 min on 4 vCPUs (AMD EPYC)."]}}